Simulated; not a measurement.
{"formula": "ScCuAu4Zn2", "space_group": "R-3m", "property": "orbital make-up of the electronic states", "method": {"name": "r²SCAN, with Löwdin's projections of the states", "program": "our DFT code", "known_error": "In our tests on 61 crystals, our DFT code and VASP agreed within 0.05 eV on a centre and 1 point on a share nine times in ten, but another choice of orbitals often changes a share by 10 to 60% of itself, and typically moves a centre by 0.1 eV, or by 0.3 for an early metal's d and 0.7 for a metal's p."}, "notes": ["Our DFT code projects the states on free atoms' orbitals, made orthogonal by Löwdin's method, and our own script averages over energy, so counts and shares are approximate.", "A shell's centre is the mean energy of the middle 80% of its filled states, over all its element's atoms, and its marks are the means around their 10% and 90% points. Its count includes its share of the bonds, so a formally empty shell has one too.", "In our tests against measurement (in arXiv:1505.05245 and arXiv:2007.11150), r²SCAN put the d states of Zn and Cd 1.6 to 3.2 eV too high.", "Energies are from the Fermi level, and states are counted down to −12 eV, or −17 for Sc 3d and Zn 3d. A shell may have gaps between its marks, so its centre is a mean and needn't be a level. Weight in a distant band can pull a mark far out, and the centre too.", "Densities of states are of both spins, and are converged to about 5%, except beside narrow peaks and in dips. Those at the Fermi level are averaged over about 0.1 eV, so beside a steep edge they take in its tail.", "The d shell of Sc is wide enough to take in part of the neighbours' states, so its weight in the filled states and at the Fermi level can be too high.", "These states are calculated without spin–orbit coupling, which would split Au 5d."], "caution": "Some of these results are doubtful; see the notes after them.", "structure": {"cell": {"a": 4.525, "c": 21.981}, "sites": [["Sc", "3a", 0, 0, 0], ["Cu", "3b", 0, 0, 0.5], ["Au", "6c", 0, 0, 0.1292], ["Au", "6c", 0, 0, 0.3834], ["Zn", "6c", 0, 0, 0.2529]], "relaxed_in": "r²SCAN", "starting_structure": "a calculated one from the Alexandria database"}, "values": {"filled_shells": {"Sc 3d": {"electrons_per_atom": 2.1, "centre_eV": -2.84, "lower_mark_eV": -6.6, "upper_mark_eV": -0.3}, "Cu 3d": {"electrons_per_atom": 9.8, "centre_eV": -2.64, "lower_mark_eV": -4.6, "upper_mark_eV": -2.0}, "Au 5d": {"electrons_per_atom": 9.7, "centre_eV": -5.08, "lower_mark_eV": -6.6, "upper_mark_eV": -3.4}, "Zn 3d": {"electrons_per_atom": 10.0, "centre_eV": -7.78, "lower_mark_eV": -8.0, "upper_mark_eV": -6.7}}, "states_at_the_fermi_level_per_eV_per_atom": 0.32, "mean_states_per_eV_per_atom_in_ranges_from_the_fermi_level": {"−1.5 to 0 eV": 0.33, "−0.3 to 0 eV": 0.33, "0 to 0.3 eV": 0.32, "0 to 1.5 eV": 0.4}, "shares_at_the_fermi_level_percent": {"Sc 3d": 32, "Au 5d": 11, "Cu 3d": 4, "the rest": 53}, "states_at_the_fermi_level_per_eV_per_atom_of_its_element": {"Sc 3d": 0.81, "Cu 3d": 0.095, "Au 5d": 0.067, "Zn 3d": 0.006}}, "ground_state": {"method": "r²SCAN", "program": "our DFT code", "energy_above_hull_meV_per_atom": 69, "magnetic_order": "none"}, "notes_on_the_results": {"notes": ["Within 1.5 eV of the Fermi level the density of states, per eV and atom and averaged over about 0.1 eV, is highest (0.48) at +1.25 eV. Within 1.5 eV of the Fermi level it is lowest (0.31) at −0.35 eV.", "The rest of the states lies in shells that aren't named, such as most elements' outer s, or in no orbital, as between the atoms. At the Fermi level it is so large that the named shells are a poor description. Most metals' empty p shells aren't projected on, so their neighbours' counts and shares take in part of that weight."]}, "run_times": {"this_property": ["Our DFT code, r²SCAN single point with density of states (8 atoms, 9×9×9 k-mesh, 17×17×17 k-mesh for the density of states): 28 s on 16 vCPUs (AMD EPYC)."]}}